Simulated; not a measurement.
{"formula": "YRhSn2", "space_group": "Cmcm", "property": "orbital make-up of the electronic states", "method": {"name": "r²SCAN, with Löwdin's projections of the states", "program": "our DFT code", "known_error": "In our tests on 61 crystals, our DFT code and VASP agreed within 0.05 eV on a centre and 1 point on a share nine times in ten, but another choice of orbitals often changes a share by 10 to 60% of itself, and typically moves a centre by 0.1 eV, or by 0.3 for an early metal's d and 0.7 for a metal's p."}, "notes": ["Our DFT code projects the states on free atoms' orbitals, made orthogonal by Löwdin's method, and our own script averages over energy, so counts and shares are approximate.", "A shell's centre is the mean energy of the middle 80% of its filled states, over all its element's atoms, and its marks are the means around their 10% and 90% points. Its count includes its share of the bonds, so a formally empty shell has one too.", "Energies are from the Fermi level, and states are counted down to −12 eV, or −17 for Y 4d, Sn 5s and Sn 5p. A shell may have gaps between its marks, so its centre is a mean and needn't be a level. Weight in a distant band can pull a mark far out, and the centre too.", "Densities of states are of both spins, and are converged to about 5%, except beside narrow peaks and in dips. Those at the Fermi level are averaged over about 0.1 eV, so beside a steep edge they take in its tail.", "The rest of the states lies in shells that aren't named, such as most elements' outer s, or in no orbital, as between the atoms. Most metals' empty p shells aren't projected on, so their neighbours' counts and shares take in part of that weight.", "The d shell of Y is wide enough to take in part of the neighbours' states, so its weight in the filled states and at the Fermi level can be too high.", "These states are calculated without spin–orbit coupling, which would split Sn 5p."], "values": {"filled_shells": {"Y 4d": {"electrons_per_atom": 2.1, "centre_eV": -2.7, "lower_mark_eV": -7.4, "upper_mark_eV": -0.5}, "Rh 4d": {"electrons_per_atom": 8.5, "centre_eV": -2.75, "lower_mark_eV": -4.5, "upper_mark_eV": -1.3}, "Sn 5s": {"electrons_per_atom": 1.3, "centre_eV": -8.06, "lower_mark_eV": -10.1, "upper_mark_eV": -3.2}, "Sn 5p": {"electrons_per_atom": 2.7, "centre_eV": -3.48, "lower_mark_eV": -7.0, "upper_mark_eV": -1.1}}, "states_at_the_fermi_level_per_eV_per_atom": 0.38, "mean_states_per_eV_per_atom_in_ranges_from_the_fermi_level": {"−1.5 to 0 eV": 0.49, "−0.3 to 0 eV": 0.39, "0 to 0.3 eV": 0.38, "0 to 1.5 eV": 0.51}, "shares_at_the_fermi_level_percent": {"Y 4d": 30, "Rh 4d": 28, "Sn 5p": 27, "Sn 5s": 10, "the rest": 5}, "states_at_the_fermi_level_per_eV_per_atom_of_its_element": {"Y 4d": 0.46, "Rh 4d": 0.42, "Sn 5s": 0.072, "Sn 5p": 0.2}}, "structure": {"cell": {"a": 4.399, "b": 10.888, "c": 7.269}, "sites": [["Y", "4c", 0, 0.0714, 0.25], ["Rh", "4c", 0, 0.8006, 0.25], ["Sn", "8f", 0, 0.3592, 0.0421]], "relaxed_in": "r²SCAN", "starting_structure": "a calculated one from the Alexandria database"}, "ground_state": {"method": "r²SCAN", "program": "our DFT code", "energy_above_hull_meV_per_atom": 5, "magnetic_order": "none"}, "notes_on_the_results": {"notes": ["Within 1.5 eV of the Fermi level the density of states, per eV and atom and averaged over about 0.1 eV, is highest (0.77) at +1.25 eV. Within 1.5 eV of the Fermi level it is lowest (0.31) at −0.50 eV."]}, "run_times": {"this_property": ["Our DFT code, r²SCAN single point with density of states (8 atoms, 405 k-points, 2,304-point k-mesh for the density of states): 21 s on 16 vCPUs (AMD EPYC)."]}}